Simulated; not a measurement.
{"formula": "Sr3YRhO6", "space_group": "R-3c", "property": "thermal expansion", "method": {"name": "the quasi-harmonic approximation to first order (Grüneisen's relation), by finite displacements in r²SCAN", "program": "The DFT code for the forces and stresses, with our own scripts for the phonons and their sums", "known_error": "In our test of r²SCAN on 31 insulators without moments, mostly simple and all bonded in three dimensions, the mean coefficient near 300 K was typically 9% from the measured one, and nine in ten were within 20%, while the seven whose axes were compared, all uniaxial, were typically 1 × 10⁻⁶/K off along an axis and 4 at worst, which a crystal that expands more may exceed."}, "notes": ["The phonons are frozen waves at one special wavevector, in a supercell of 44 atoms, with the crystal pulled and pushed by up to 0.8%.", "The modes and the stiffness are kept as at 0 K, so above 300 K a real crystal's coefficient usually rises further than these do.", "The full quasi-harmonic approximation, which lets the crystal soften as it swells, tends to overshoot in insulators. Here the full approximation takes each frequency as a straight line in the strain. In our test on seven cubic crystals, a fifth to a third of its rise over the first-order value came from that simplification.", "The middle third of the modes may mix unlike ones, so its mean frequency may be that of none of them.", "The listed modes are at the volume of 0 K, and their Grüneisen parameters are for pressure from all sides. A single mode's is less sure than a group's, above all at a low frequency.", "Left out are defects, melting and other changes of phase, and any anharmonicity beyond the modes' shift with strain.", "A mean coefficient is over the directions, and at one temperature unless a range is named. The bulk moduli are Reuss's bound. Those at 0 and 300 K are the static lattice's at those temperatures' volumes, so they have only the softening that comes from swelling. The modes are grouped by frequency, and their Grüneisen parameters are weighted by heat capacity. Those, the thermal pressures and any compliances are at the volume of 0 K with zero-point motion, and the mean coefficient is the thermal pressure over three times the modulus there.", "Wavevectors q are in the reciprocal axes of the conventional cell.", "The remaining notes are on the crystal's structure and ground state.", "In our tests on compounds of Rh, Ir, Pd, Pt or Au with oxygen or a halogen, the gap in r²SCAN was typically 30 to 50% narrower than HSE06's, which may itself be too wide."], "caution": "Some of these results are doubtful; see the notes after them.", "values": {"mean_linear_expansion_at_300_K_1e-6_per_K": 11.2, "expansion_by_axis_at_300_K_1e-6_per_K": {"a": 13.4, "b": 13.4, "c": 6.9}, "thermal_pressure_by_axis_at_300_K_MPa_per_K": {"a": 3.9, "b": 3.9, "c": 3.6}, "compliances_at_0_K_per_TPa": {"S11 + S12": 4.51, "S13": -1.16, "S33": 4.41}, "mean_linear_expansion_by_temperature_1e-6_per_K": {"100 K": 6.0, "200 K": 9.7, "300 K": 11.2, "400 K": 11.9, "500 K": 12.3, "700 K": 12.6, "1000 K": 12.8, "1300 K": null}, "mean_linear_expansion_from_300_to_1000_K_1e-6_per_K": 12.4, "fully_quasi_harmonic_expansion_at_300_K_1e-6_per_K": 11.9, "mean_gruneisen_parameter_at_300_K": 1.59, "mean_frequency_by_third_of_the_modes_cm-1": {"lowest": 129, "middle": 266, "highest": 472}, "gruneisen_parameter_by_third_of_the_modes": {"lowest": 1.9, "middle": 1.5, "highest": 1.2}, "part_of_mean_expansion_by_third_of_the_modes_1e-6_per_K": {"lowest": 5.3, "middle": 3.7, "highest": 2.2}, "thermal_pressure_at_300_K_MPa_per_K": 3.8, "zero_point_swelling_percent_of_volume": 0.71, "volume_at_300_K_Å3_per_atom": 14.4, "density_at_300_K_g_per_cm3": 5.77, "static_bulk_modulus_GPa": 117, "bulk_modulus_at_0_K_GPa": 114, "bulk_modulus_at_300_K_GPa": 111, "heat_capacity_at_constant_pressure_at_300_K_J_per_K_mol_atoms": 21.1, "specific_heat_at_300_K_J_per_g_K": 0.422, "calculated_wavevectors": [{"at": "q = (1/2, 0, 1/2)", "modes_as_cm-1_and_gruneisen_parameter": [[70, 1.6], [70, 1.6], [80, 1.1], [80, 1.1], [115, 2.6], [115, 2.6], [121, 2.2], [121, 2.2], [130, 1.9], [130, 1.9], [133, 2.2], [133, 2.2], [133, 2.3], [133, 2.3], [143, 2.1], [143, 2.1], [152, 1.4], [152, 1.4], [158, 1.8], [158, 1.8], [178, 2.05], [178, 2.05], [185, 2.22], [185, 2.22], [194, 2.78], [194, 2.78], [197, 1.42], [197, 1.42], [205, 1.47], [205, 1.47], [262, 1.39], [262, 1.39], [267, 1.29], [267, 1.29], [275, 1.0], [275, 1.0], [300, 1.23], [300, 1.23], [331, 1.08], [331, 1.08], [342, 1.11], [342, 1.11], [370, 1.3], [370, 1.3], [374, 1.28], [374, 1.28], [381, 1.37], [381, 1.37], [393, 1.31], [393, 1.31], [416, 1.23], [416, 1.23], [475, 1.31], [475, 1.31], [491, 0.93], [491, 0.93], [499, 1.19], [499, 1.19], [507, 1.18], [507, 1.18], [523, 1.12], [523, 1.12], [564, 0.98], [564, 0.98], [570, 0.97], [570, 0.97]]}]}, "structure": {"cell": {"a": 9.775, "c": 11.335}, "sites": [["Sr", "18e", 0.3696, 0, 0.25], ["Y", "6a", 0, 0, 0.25], ["Rh", "6b", 0, 0, 0], ["O", "36f", 0.0226, 0.179, 0.3877]], "relaxed_in": "r²SCAN", "starting_structure": "a calculated one from the Materials Project"}, "ground_state": {"method": "r²SCAN", "program": "dft", "energy_above_hull_meV_per_atom": 0, "magnetic_order": "none"}, "notes_on_the_results": {"notes": ["As a check, another set that samples the zone more coarsely (one special wavevector, in a supercell of 44 atoms) gives a mean coefficient of 11.3 × 10⁻⁶/K and a mean Grüneisen parameter of 1.60, both at 300 K. Along an axis the two sets' coefficients differ by up to 0.9 × 10⁻⁶/K. Both sets were chosen by the learned potentials PET-OMAD and PET-MAD, which give 11.9 and 12.3 × 10⁻⁶/K for the mean coefficient at 300 K, on structures that the potentials relaxed and DFT didn't.", "By 1300 K its length along an axis has changed by over 1.7%, beyond which this first-order theory isn't trusted. At face value, and if the crystal stays solid, its mean coefficient is 12.9 × 10⁻⁶/K at 1300 K, which isn't counted as a result.", "In the coarser set of wavevectors, the Grüneisen parameters of the groups of modes differ by up to 0.07, and their mean frequencies by up to 5%.", "No mode at these wavevectors has a negative Grüneisen parameter.", "In DFT the crystal has no imaginary mode at the wavevectors that were calculated for these numbers, near the volume that zero-point motion gives it. It is stable throughout the zone in the learned potentials PET-OMAD, PET-MAD and PET-OMat, on structures that the potentials relaxed and DFT didn't.", "A separate calculation of its harmonic spectrum, by frozen waves, found no imaginary mode at its own wavevectors."]}, "run_times": {"this_property": ["The learned potential PET-OMAD, relaxation, and quasi-harmonic phonons in supercells (22-atom unit cell): 3.5 min on 4 vCPUs (AMD EPYC).", "The learned potential PET-MAD, relaxation, and quasi-harmonic phonons in supercells (22-atom unit cell): 5.2 min on 4 vCPUs (AMD EPYC).", "The learned potential PET-OMat, relaxation, and quasi-harmonic phonons in supercells (22-atom unit cell): 3.6 min on 4 vCPUs (AMD EPYC).", "r²SCAN single point, 18 runs (22 atoms, 108 k-points): 12 to 17 s each on 4 vCPUs (AMD EPYC), summing to 4.3 min.", "r²SCAN single point, 92 runs (44 atoms): from 25 s to 57 s (both of those: 24 k-points) on 16 vCPUs, summing to 53 min.", "Together these used 15 vCPU-hours."]}}